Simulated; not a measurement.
{"material": "amorphous B₀.₈Sc₀.₂O₁.₅ on Ge", "family": "amorphous insulators on silicon, germanium and other cubic channels", "design": {"channel": "Ge", "host": "B", "guest": "Sc", "share": 0.2, "nitrogen": 0}, "what": "one periodic stack of amorphous B₀.₈Sc₀.₂O₁.₅ and Ge(001), with two interfaces", "formula": "Sc12B48Ge88O106", "method": "A stack is periodic, with two abrupt interfaces on Ge(001), and has no native oxide, interlayer, hydrogen or fixed charge. The insulator has just enough extra anions to take the electrons of the faces' cut bonds. The insulator was melted and quenched between the faces by the learned potential PET-MAD, with every mass set to 25 u, under restraints that keep the channel whole, its back bonds free of anions, the anions apart and the film unpolarised. Then r²SCAN relaxed it for up to about eight steps at one k-point, with the channel's inner planes held, and lined up the two sides by the potentials at their atoms. The insulator's edges are medians over 6 cells of the glass alone, which PET-MAD quenched and r²SCAN relaxed. They are from PBE0 with 1/ε∞ of exact exchange, in one snapshot of PET-MAD's zero-point and 300 K vibrations. The channel's edges are HSE06's at r²SCAN's lattice, with the valence edge raised as spin–orbit coupling raises r²SCAN's. The code is our DFT code, but for the channel's lattice and spin–orbit shift and the glass's ε∞, which are VASP's.", "check_against_measurements": {"summary": "This method failed its check, against internal photoemission from one group on 12 channels and photoemission from seven groups on silicon. Between channels, a change in the insulator's conduction edge over the channel's valence edge was 0.68 eV off (root mean square), where 0.5 was allowed and predicting no change gives 0.70. A change of insulator was 0.69 eV off for electrons, against 0.64, and 0.87 for holes, against 0.92. Without silica, both were about twice as far off as predicting no change. Against internal photoemission, the conduction edges of insulators other than silica lay 0.5 eV too low on silicon, on average, and 0.5 eV too high on germanium. Barriers for holes were 0.7 eV too high on average, and Al₂O₃'s and HfO₂'s on silicon 0.9 to 2.3 eV too high. Nine of the alloy channels weren't compared, SiGe among them. The channel's gap, which the barrier for electrons subtracts, is unchecked, as are the density, the permittivity and the bonds.", "properties": {}}, "caveats": ["The potential feels no long-range field, and it sets where the ions near the interface end up, and so the interface's dipole. Melting eight pairs again in r²SCAN moved their mean barriers by up to 0.7 eV, and the standard errors leave that out.", "A stack has a gap if r²SCAN gives it over 0.3 eV at its one k-point. The others are averaged in, and the mean is unsound if they are the majority.", "By our own rule, a cell is partly crystallised if its cations' strongest Bragg peak is over half a perfect crystal's. Glassy ones have 0.15 to 0.4 of it, and some lie between.", "The hybrid's gaps of these glasses can miss those of real films by about 2 eV either way. Silica's is 9.9 eV against a measured 8.9 (Afanas'ev and Stesmans, 2000)."], "this_stack": {"electron_barrier_ev": 4.81, "hole_barrier_ev": 3.356, "r2scan_gap_at_one_k_point_ev": 0.162}, "mean_of_all_stacks": {"electron_barrier_ev": 4.499, "hole_barrier_ev": 3.667, "percent_with_a_gap": 80.0}, "partly_crystallised": false, "strongest_bragg_peak_of_the_cations": 0.131, "mean_atom_of_the_channel_faces": {"bonds_to_insulator_anions": 1.938, "bonds_to_insulator_cations": 0.0, "bonds_along_the_face": 0.0, "share_with_under_four_bonds": 0.062}, "largest_force_left_ev_angstrom": 0.304, "quench_ps": 14.1, "structure_from_learned_potential": {"lattice_angstrom": [[11.361, 0.0, 0.0], [0.0, 11.361, 0.0], [0.0, 0.0, 32.902]], "sites_fractional": [["Ge", 0.0073, 0.9919, 0.4279], ["Ge", 0.2628, 0.2427, 0.439], ["Ge", 0.997, 0.4462, 0.4436], ["Ge", 0.2712, 0.753, 0.4292], ["Ge", 0.4837, 0.9509, 0.4369], ["Ge", 0.7618, 0.2693, 0.4346], ["Ge", 0.5248, 0.5351, 0.4292], ["Ge", 0.7452, 0.7246, 0.4331], ["Ge", 0.1267, 0.3558, 0.3919], ["Ge", 0.3841, 0.1143, 0.3947], ["Ge", 0.1346, 0.869, 0.3866], ["Ge", 0.3808, 0.6253, 0.3844], ["Ge", 0.6253, 0.3782, 0.3904], ["Ge", 0.8751, 0.1283, 0.3911], ["Ge", 0.6318, 0.8644, 0.3901], ["Ge", 0.8937, 0.609, 0.3956], ["Ge", 0.9983, 0.2473, 0.3459], ["Ge", 0.2556, 0.0026, 0.3467], ["Ge", 0.0001, 0.7448, 0.3474], ["Ge", 0.2466, 0.494, 0.3476], ["Ge", 0.5001, 0.2475, 0.3485], ["Ge", 0.7501, 0.0006, 0.3479], ["Ge", 0.5034, 0.7524, 0.3439], ["Ge", 0.7559, 0.5012, 0.3479], ["Ge", 0.125, 0.125, 0.3021], ["Ge", 0.375, 0.375, 0.3021], ["Ge", 0.125, 0.625, 0.3021], ["Ge", 0.375, 0.875, 0.3021], ["Ge", 0.625, 0.125, 0.3021], ["Ge", 0.875, 0.375, 0.3021], ["Ge", 0.625, 0.625, 0.3021], ["Ge", 0.875, 0.875, 0.3021], ["Ge", 0.0, 0.0, 0.259], ["Ge", 0.25, 0.25, 0.259], ["Ge", 0.0, 0.5, 0.259], ["Ge", 0.25, 0.75, 0.259], ["Ge", 0.5, 0.0, 0.259], ["Ge", 0.75, 0.25, 0.259], ["Ge", 0.5, 0.5, 0.259], ["Ge", 0.75, 0.75, 0.259], ["Ge", 0.125, 0.375, 0.2158], ["Ge", 0.375, 0.125, 0.2158], ["Ge", 0.125, 0.875, 0.2158], ["Ge", 0.375, 0.625, 0.2158], ["Ge", 0.625, 0.375, 0.2158], ["Ge", 0.875, 0.125, 0.2158], ["Ge", 0.625, 0.875, 0.2158], ["Ge", 0.875, 0.625, 0.2158], ["Ge", 0.0, 0.25, 0.1726], ["Ge", 0.25, 0.0, 0.1726], ["Ge", 0.0, 0.75, 0.1726], ["Ge", 0.25, 0.5, 0.1726], ["Ge", 0.5, 0.25, 0.1726], ["Ge", 0.75, 0.0, 0.1726], ["Ge", 0.5, 0.75, 0.1726], ["Ge", 0.75, 0.5, 0.1726], ["Ge", 0.125, 0.125, 0.1295], ["Ge", 0.375, 0.375, 0.1295], ["Ge", 0.125, 0.625, 0.1295], ["Ge", 0.375, 0.875, 0.1295], ["Ge", 0.625, 0.125, 0.1295], ["Ge", 0.875, 0.375, 0.1295], ["Ge", 0.625, 0.625, 0.1295], ["Ge", 0.875, 0.875, 0.1295], ["Ge", 0.0038, 1.0, 0.0864], ["Ge", 0.2517, 0.2489, 0.085], ["Ge", 0.0082, 0.4951, 0.0845], ["Ge", 0.2459, 0.7489, 0.0849], ["Ge", 0.5077, 0.9967, 0.0889], ["Ge", 0.7481, 0.2558, 0.0847], ["Ge", 0.5011, 0.5014, 0.0852], ["Ge", 0.7544, 0.745, 0.0874], ["Ge", 0.1316, 0.3683, 0.0373], ["Ge", 0.3962, 0.1303, 0.048], ["Ge", 0.1241, 0.8778, 0.0413], ["Ge", 0.369, 0.6187, 0.042], ["Ge", 0.6408, 0.399, 0.0399], ["Ge", 0.8797, 0.1266, 0.0452], ["Ge", 0.6296, 0.8712, 0.0469], ["Ge", 0.9018, 0.6464, 0.0462], ["Ge", 0.9755, 0.2627, 0.9964], ["Ge", 0.2849, 0.9896, 0.0095], ["Ge", 0.9923, 0.7764, 0.9906], ["Ge", 0.2838, 0.4657, 0.9936], ["Ge", 0.5061, 0.2683, 0.0034], ["Ge", 0.7709, 0.9815, 0.0061], ["Ge", 0.4822, 0.7696, 0.0064], ["Ge", 0.8019, 0.5176, 0.9984], ["O", 0.7721, 0.1636, 0.8185], ["O", 0.6808, 0.7726, 0.5979], ["O", 0.3316, 0.3824, 0.77], ["O", 0.523, 0.2895, 0.5078], ["B", 0.2471, 0.9984, 0.7745], ["B", 0.236, 0.9173, 0.5531], ["O", 0.3346, 0.9827, 0.5494], ["B", 0.3765, 0.0512, 0.8888], ["B", 0.1011, 0.8464, 0.6621], ["O", 0.348, 0.3949, 0.5195], ["O", 0.2478, 0.8079, 0.5702], ["O", 0.4637, 0.7481, 0.897], ["O", 0.5764, 0.2106, 0.9599], ["O", 0.4859, 0.2934, 0.6798], ["B", 0.4773, 0.6756, 0.9293], ["B", 0.8729, 0.8487, 0.4811], ["B", 0.4117, 0.8502, 0.7923], ["O", 0.7807, 0.3502, 0.8515], ["O", 0.7698, 0.2312, 0.9343], ["O", 0.13, 0.2932, 0.5634], ["Sc", 0.2636, 0.4925, 0.8159], ["B", 0.4484, 0.4051, 0.7686], ["B", 0.1084, 0.6206, 0.7455], ["B", 0.155, 0.7018, 0.4985], ["B", 0.5939, 0.5576, 0.7863], ["B", 0.6049, 0.6747, 0.5986], ["B", 0.486, 0.9962, 0.6512], ["B", 0.0517, 0.3185, 0.7971], ["B", 0.6885, 0.8629, 0.5717], ["O", 0.1609, 0.9845, 0.8048], ["Sc", 0.9257, 0.4696, 0.8343], ["B", 0.8477, 0.2386, 0.8401], ["O", 0.7932, 0.911, 0.5616], ["O", 0.4217, 0.5707, 0.9324], ["O", 0.6544, 0.5514, 0.7508], ["B", 0.5029, 0.8624, 0.8936], ["O", 0.8976, 0.8037, 0.7373], ["B", 0.9166, 0.5283, 0.7409], ["O", 0.5471, 0.7136, 0.9617], ["O", 0.5566, 0.9632, 0.4845], ["O", 0.2867, 0.3653, 0.6228], ["O", 0.0543, 0.8874, 0.6984], ["O", 0.5509, 0.0022, 0.6872], ["Sc", 0.1258, 0.2673, 0.6297], ["O", 0.1286, 0.8189, 0.4903], ["O", 0.9631, 0.7885, 0.5795], ["B", 0.7102, 0.4878, 0.7212], ["O", 0.0285, 0.5601, 0.8742], ["B", 0.1318, 0.0475, 0.6347], ["B", 0.2043, 0.0421, 0.9336], ["O", 0.5519, 0.396, 0.6013], ["B", 0.6068, 0.0952, 0.6673], ["B", 0.1152, 0.6438, 0.8741], ["O", 0.0913, 0.7389, 0.7474], ["O", 0.2043, 0.1136, 0.6097], ["B", 0.5506, 0.167, 0.8705], ["O", 0.6408, 0.0237, 0.792], ["Sc", 0.0892, 0.1374, 0.7206], ["O", 0.81, 0.977, 0.7078], ["B", 0.8071, 0.882, 0.7335], ["O", 0.3499, 0.3759, 0.4457], ["O", 0.9778, 0.2214, 0.9444], ["O", 0.3736, 0.8503, 0.4532], ["Sc", 0.2257, 0.1491, 0.5465], ["B", 0.6749, 0.9775, 0.8722], ["O", 0.0868, 0.2863, 0.7601], ["O", 0.2279, 0.0573, 0.7403], ["Sc", 0.4217, 0.8441, 0.5822], ["B", 0.325, 0.5145, 0.9139], ["O", 0.8045, 0.5967, 0.8634], ["O", 0.5792, 0.2816, 0.8645], ["O", 0.9184, 0.835, 0.8864], ["B", 0.648, 0.4569, 0.6088], ["O", 0.7866, 0.7678, 0.4848], ["O", 0.6339, 0.0868, 0.8817], ["O", 0.1461, 0.929, 0.6355], ["O", 0.9006, 0.1942, 0.878], ["O", 0.5301, 0.3415, 0.7483], ["O", 0.2573, 0.0653, 0.8963], ["O", 0.6022, 0.1108, 0.5333], ["O", 0.029, 0.5459, 0.7245], ["B", 0.5814, 0.9981, 0.5226], ["B", 0.6245, 0.9117, 0.7772], ["O", 0.1291, 0.9698, 0.5416], ["B", 0.2411, 0.4763, 0.6334], ["Sc", 0.1159, 0.7023, 0.5929], ["O", 0.1047, 0.7226, 0.9045], ["O", 0.4322, 0.9539, 0.9041], ["B", 0.7277, 0.11, 0.7861], ["O", 0.8952, 0.8873, 0.4429], ["B", 0.8613, 0.3809, 0.6254], ["Sc", 0.9108, 0.6655, 0.9071], ["O", 0.1049, 0.7335, 0.6517], ["O", 0.99, 0.0511, 0.7678], ["O", 0.3531, 0.7495, 0.8061], ["O", 0.9019, 0.5339, 0.7814], ["O", 0.3904, 0.3549, 0.9844], ["O", 0.7083, 0.0475, 0.9628], ["B", 0.0764, 0.925, 0.5045], ["O", 0.6452, 0.6184, 0.8175], ["O", 0.2611, 0.8447, 0.8618], ["Sc", 0.2, 0.4115, 0.7221], ["O", 0.94, 0.8859, 0.5147], ["O", 0.052, 0.1089, 0.6573], ["O", 0.3567, 0.9514, 0.7826], ["O", 0.3816, 0.8795, 0.9897], ["O", 0.6153, 0.8755, 0.8797], ["B", 0.041, 0.003, 0.7991], ["O", 0.127, 0.6371, 0.5315], ["O", 0.4609, 0.5208, 0.4784], ["O", 0.865, 0.8721, 0.9876], ["O", 0.8265, 0.5793, 0.9512], ["O", 0.2473, 0.1885, 0.4874], ["B", 0.6854, 0.1624, 0.9517], ["O", 0.8681, 0.3629, 0.457], ["O", 0.9852, 0.9548, 0.8354], ["O", 0.3896, 0.2282, 0.5616], ["O", 0.6364, 0.6253, 0.449], ["O", 0.2412, 0.5077, 0.6727], ["O", 0.0661, 0.0191, 0.4763], ["B", 0.8821, 0.2133, 0.9178], ["B", 0.0134, 0.8096, 0.7267], ["Sc", 0.1664, 0.4474, 0.54], ["O", 0.2011, 0.5661, 0.7623], ["O", 0.7101, 0.8552, 0.7559], ["O", 0.492, 0.6862, 0.5891], ["B", 0.607, 0.2024, 0.5056], ["O", 0.1841, 0.533, 0.6007], ["O", 0.1084, 0.4044, 0.8195], ["B", 0.6643, 0.3655, 0.863], ["B", 0.7589, 0.0845, 0.7117], ["O", 0.2214, 0.6525, 0.4672], ["Sc", 0.1081, 0.8938, 0.8819], ["O", 0.5309, 0.843, 0.7884], ["O", 0.5857, 0.9112, 0.5541], ["B", 0.2713, 0.7558, 0.8366], ["O", 0.108, 0.9744, 0.9348], ["O", 0.7536, 0.145, 0.747], ["O", 0.1674, 0.275, 0.6887], ["O", 0.873, 0.3785, 0.0012], ["O", 0.1928, 0.6567, 0.8409], ["O", 0.6643, 0.5747, 0.6108], ["B", 0.4222, 0.299, 0.5314], ["O", 0.7117, 0.1398, 0.6773], ["O", 0.7836, 0.9685, 0.8559], ["O", 0.5334, 0.1049, 0.6323], ["O", 0.6308, 0.4789, 0.8704], ["O", 0.6509, 0.4137, 0.6956], ["Sc", 0.4414, 0.2802, 0.6222], ["O", 0.9656, 0.3622, 0.634], ["O", 0.4204, 0.9143, 0.6358], ["O", 0.7554, 0.3911, 0.614], ["O", 0.8284, 0.4996, 0.7142], ["B", 0.6931, 0.5687, 0.8514], ["B", 0.3846, 0.4316, 0.4802], ["B", 0.5531, 0.3477, 0.7068], ["O", 0.9425, 0.2919, 0.8147], ["O", 0.3141, 0.488, 0.875], ["B", 0.888, 0.9168, 0.8583], ["O", 0.4858, 0.502, 0.792], ["O", 0.2368, 0.489, 0.9431], ["O", 0.2574, 0.0854, 0.9681], ["B", 0.9003, 0.8549, 0.5561], ["O", 0.074, 0.4428, 0.4886], ["O", 0.4334, 0.1385, 0.8684], ["O", 0.6944, 0.2016, 0.4776]]}, "structure_after_r2scan": {"lattice_angstrom": [[11.361, 0.0, 0.0], [0.0, 11.361, 0.0], [0.0, 0.0, 32.902]], "sites_fractional": [["Ge", 0.9989, 0.9956, 0.4272], ["Ge", 0.2522, 0.2479, 0.4361], ["Ge", 0.9852, 0.4531, 0.4391], ["Ge", 0.2652, 0.7585, 0.4274], ["Ge", 0.4783, 0.9558, 0.4324], ["Ge", 0.7506, 0.2735, 0.4339], ["Ge", 0.516, 0.5338, 0.426], ["Ge", 0.7355, 0.724, 0.4287], ["Ge", 0.1179, 0.3585, 0.3903], ["Ge", 0.3775, 0.1194, 0.394], ["Ge", 0.1285, 0.8743, 0.3864], ["Ge", 0.3724, 0.6272, 0.3833], ["Ge", 0.618, 0.3782, 0.3886], ["Ge", 0.8679, 0.1317, 0.3914], ["Ge", 0.6258, 0.8664, 0.3879], ["Ge", 0.8879, 0.6132, 0.394], ["Ge", 0.9945, 0.2453, 0.3447], ["Ge", 0.2541, 0.0026, 0.3458], ["Ge", 0.9985, 0.7454, 0.3465], ["Ge", 0.2433, 0.4925, 0.3462], ["Ge", 0.4974, 0.2459, 0.3469], ["Ge", 0.7488, 0.0002, 0.3467], ["Ge", 0.4999, 0.7504, 0.3428], ["Ge", 0.7539, 0.5003, 0.347], ["Ge", 0.125, 0.125, 0.3021], ["Ge", 0.375, 0.375, 0.3021], ["Ge", 0.125, 0.625, 0.3021], ["Ge", 0.375, 0.875, 0.3021], ["Ge", 0.625, 0.125, 0.3021], ["Ge", 0.875, 0.375, 0.3021], ["Ge", 0.625, 0.625, 0.3021], ["Ge", 0.875, 0.875, 0.3021], ["Ge", 0.0, 0.0, 0.259], ["Ge", 0.25, 0.25, 0.259], ["Ge", 0.0, 0.5, 0.259], ["Ge", 0.25, 0.75, 0.259], ["Ge", 0.5, 0.0, 0.259], ["Ge", 0.75, 0.25, 0.259], ["Ge", 0.5, 0.5, 0.259], ["Ge", 0.75, 0.75, 0.259], ["Ge", 0.125, 0.375, 0.2158], ["Ge", 0.375, 0.125, 0.2158], ["Ge", 0.125, 0.875, 0.2158], ["Ge", 0.375, 0.625, 0.2158], ["Ge", 0.625, 0.375, 0.2158], ["Ge", 0.875, 0.125, 0.2158], ["Ge", 0.625, 0.875, 0.2158], ["Ge", 0.875, 0.625, 0.2158], ["Ge", 0.0, 0.25, 0.1726], ["Ge", 0.25, 0.0, 0.1726], ["Ge", 0.0, 0.75, 0.1726], ["Ge", 0.25, 0.5, 0.1726], ["Ge", 0.5, 0.25, 0.1726], ["Ge", 0.75, 0.0, 0.1726], ["Ge", 0.5, 0.75, 0.1726], ["Ge", 0.75, 0.5, 0.1726], ["Ge", 0.125, 0.125, 0.1295], ["Ge", 0.375, 0.375, 0.1295], ["Ge", 0.125, 0.625, 0.1295], ["Ge", 0.375, 0.875, 0.1295], ["Ge", 0.625, 0.125, 0.1295], ["Ge", 0.875, 0.375, 0.1295], ["Ge", 0.625, 0.625, 0.1295], ["Ge", 0.875, 0.875, 0.1295], ["Ge", 0.9958, 0.0068, 0.0856], ["Ge", 0.2473, 0.2504, 0.0854], ["Ge", 0.0092, 0.4931, 0.0844], ["Ge", 0.2475, 0.7465, 0.085], ["Ge", 0.5075, 0.9971, 0.088], ["Ge", 0.7466, 0.2561, 0.084], ["Ge", 0.4997, 0.5039, 0.0841], ["Ge", 0.748, 0.752, 0.0872], ["Ge", 0.1252, 0.3625, 0.035], ["Ge", 0.3915, 0.1331, 0.0489], ["Ge", 0.1329, 0.8886, 0.0435], ["Ge", 0.3661, 0.618, 0.039], ["Ge", 0.6348, 0.3945, 0.0381], ["Ge", 0.8714, 0.1296, 0.04], ["Ge", 0.6241, 0.8715, 0.0422], ["Ge", 0.8814, 0.6293, 0.0471], ["Ge", 0.9612, 0.2716, 0.9908], ["Ge", 0.2853, 0.9983, 0.0073], ["Ge", 0.978, 0.7847, 0.0085], ["Ge", 0.2757, 0.4619, 0.9923], ["Ge", 0.4949, 0.2682, 0.0029], ["Ge", 0.7668, 0.9788, 0.0008], ["Ge", 0.4726, 0.7715, 0.0019], ["Ge", 0.7822, 0.5167, 0.9951], ["O", 0.7125, 0.1958, 0.8173], ["O", 0.6588, 0.7502, 0.582], ["O", 0.2655, 0.4134, 0.7677], ["O", 0.5027, 0.2961, 0.5066], ["B", 0.1871, 0.0241, 0.7659], ["B", 0.2086, 0.925, 0.5562], ["O", 0.3066, 0.9906, 0.5507], ["B", 0.3325, 0.078, 0.8879], ["B", 0.0732, 0.8674, 0.6618], ["O", 0.3279, 0.4037, 0.5158], ["O", 0.2197, 0.8185, 0.5745], ["O", 0.4076, 0.7693, 0.8965], ["O", 0.5586, 0.1769, 0.9651], ["O", 0.4688, 0.2667, 0.6768], ["B", 0.4395, 0.6893, 0.9251], ["B", 0.861, 0.8488, 0.4773], ["B", 0.3501, 0.8821, 0.7891], ["O", 0.7349, 0.3747, 0.8542], ["O", 0.7426, 0.2393, 0.9376], ["O", 0.1043, 0.3002, 0.559], ["Sc", 0.2063, 0.5224, 0.8153], ["B", 0.382, 0.4321, 0.7639], ["B", 0.0472, 0.6521, 0.7449], ["B", 0.1459, 0.7117, 0.4978], ["B", 0.538, 0.574, 0.7832], ["B", 0.5704, 0.664, 0.5845], ["B", 0.4646, 0.0091, 0.6519], ["B", 0.9977, 0.3431, 0.7971], ["B", 0.6635, 0.854, 0.5629], ["O", 0.1058, 0.0045, 0.7967], ["Sc", 0.8735, 0.4945, 0.8338], ["B", 0.7951, 0.2617, 0.8396], ["O", 0.7681, 0.9075, 0.5555], ["O", 0.3874, 0.5829, 0.9283], ["O", 0.5963, 0.5638, 0.7473], ["B", 0.4504, 0.8818, 0.8916], ["O", 0.8371, 0.8358, 0.7346], ["B", 0.8596, 0.5499, 0.7398], ["O", 0.5232, 0.7213, 0.9543], ["O", 0.5555, 0.9717, 0.479], ["O", 0.2426, 0.3674, 0.6275], ["O", 0.9939, 0.9048, 0.6914], ["O", 0.4924, 0.0479, 0.6903], ["Sc", 0.0749, 0.2799, 0.6255], ["O", 0.1189, 0.8288, 0.4902], ["O", 0.9372, 0.7875, 0.5766], ["B", 0.6565, 0.5014, 0.7189], ["O", 0.9699, 0.5916, 0.8738], ["B", 0.1195, 0.0662, 0.6368], ["B", 0.1757, 0.0644, 0.9356], ["O", 0.4806, 0.3954, 0.5986], ["B", 0.5362, 0.1549, 0.6698], ["B", 0.0568, 0.6745, 0.8763], ["O", 0.0296, 0.7692, 0.7441], ["O", 0.1898, 0.1359, 0.6111], ["B", 0.5127, 0.1861, 0.8733], ["O", 0.5762, 0.0592, 0.7906], ["Sc", 0.0212, 0.1676, 0.7182], ["O", 0.7522, 0.0092, 0.7063], ["B", 0.7471, 0.9157, 0.7322], ["O", 0.3392, 0.3812, 0.4424], ["O", 0.9527, 0.2258, 0.9388], ["O", 0.3688, 0.8569, 0.4498], ["Sc", 0.1956, 0.1543, 0.5427], ["B", 0.6251, 0.9917, 0.8683], ["O", 0.0324, 0.3112, 0.76], ["O", 0.1648, 0.0905, 0.7332], ["Sc", 0.4, 0.8543, 0.583], ["B", 0.2883, 0.5256, 0.912], ["O", 0.7473, 0.6258, 0.8612], ["O", 0.5411, 0.302, 0.8733], ["O", 0.8593, 0.8692, 0.8859], ["B", 0.5861, 0.443, 0.5991], ["O", 0.7737, 0.7692, 0.4802], ["O", 0.5942, 0.1011, 0.8822], ["O", 0.1439, 0.9511, 0.6428], ["O", 0.8509, 0.207, 0.8756], ["O", 0.4509, 0.3654, 0.7394], ["O", 0.2175, 0.1019, 0.8982], ["O", 0.5781, 0.1147, 0.5304], ["O", 0.9708, 0.5745, 0.7231], ["B", 0.5646, 0.0018, 0.5186], ["B", 0.5632, 0.9464, 0.7762], ["O", 0.1016, 0.9757, 0.543], ["B", 0.201, 0.4817, 0.6349], ["Sc", 0.0883, 0.7057, 0.5931], ["O", 0.0411, 0.7495, 0.908], ["O", 0.379, 0.9734, 0.9008], ["B", 0.6661, 0.1423, 0.7846], ["O", 0.8886, 0.8862, 0.4394], ["B", 0.7931, 0.3569, 0.612], ["Sc", 0.8476, 0.6955, 0.9055], ["O", 0.08, 0.7558, 0.6496], ["O", 0.9296, 0.0754, 0.7652], ["O", 0.2906, 0.7875, 0.8075], ["O", 0.845, 0.554, 0.7802], ["O", 0.3864, 0.357, 0.9797], ["O", 0.7138, 0.038, 0.9548], ["B", 0.0578, 0.9297, 0.5047], ["O", 0.5905, 0.6362, 0.8137], ["O", 0.1878, 0.8835, 0.8612], ["Sc", 0.1295, 0.4418, 0.7211], ["O", 0.9239, 0.8851, 0.5118], ["O", 0.0243, 0.1225, 0.6531], ["O", 0.2963, 0.9734, 0.7708], ["O", 0.3694, 0.8816, 0.9863], ["O", 0.5628, 0.8923, 0.8772], ["B", 0.9863, 0.0243, 0.7952], ["O", 0.116, 0.6454, 0.5302], ["O", 0.4511, 0.524, 0.4753], ["O", 0.8686, 0.8666, 0.9833], ["O", 0.7853, 0.6065, 0.9524], ["O", 0.2277, 0.1944, 0.4842], ["B", 0.6699, 0.1525, 0.9513], ["O", 0.8556, 0.373, 0.4531], ["O", 0.9355, 0.9755, 0.8326], ["O", 0.357, 0.2329, 0.5564], ["O", 0.6323, 0.6196, 0.4441], ["O", 0.201, 0.5237, 0.6729], ["O", 0.0486, 0.0251, 0.4766], ["B", 0.8491, 0.2236, 0.9162], ["B", 0.9514, 0.8371, 0.7221], ["Sc", 0.1448, 0.4562, 0.5371], ["O", 0.1378, 0.5981, 0.7631], ["O", 0.6506, 0.8907, 0.7552], ["O", 0.458, 0.6902, 0.5786], ["B", 0.5876, 0.2094, 0.5043], ["O", 0.1465, 0.5321, 0.6004], ["O", 0.0517, 0.4321, 0.8193], ["B", 0.619, 0.3894, 0.8661], ["B", 0.698, 0.116, 0.709], ["O", 0.2143, 0.6633, 0.4667], ["Sc", 0.0423, 0.9229, 0.8877], ["O", 0.47, 0.8769, 0.788], ["O", 0.5616, 0.9121, 0.5488], ["B", 0.2078, 0.7923, 0.8375], ["O", 0.0784, 0.9993, 0.9396], ["O", 0.6917, 0.1758, 0.7455], ["O", 0.0747, 0.3168, 0.6851], ["O", 0.8919, 0.4094, 0.9868], ["O", 0.1378, 0.6878, 0.8442], ["O", 0.6199, 0.5559, 0.594], ["B", 0.3988, 0.3068, 0.5285], ["O", 0.6593, 0.1706, 0.6746], ["O", 0.7258, 0.9798, 0.8459], ["O", 0.4877, 0.1138, 0.628], ["O", 0.5787, 0.5023, 0.8683], ["O", 0.601, 0.4226, 0.6933], ["Sc", 0.3817, 0.2642, 0.6176], ["O", 0.9003, 0.3464, 0.6173], ["O", 0.4331, 0.9059, 0.6369], ["O", 0.6841, 0.3624, 0.6035], ["O", 0.7742, 0.5158, 0.7127], ["B", 0.6379, 0.5922, 0.8485], ["B", 0.371, 0.4381, 0.4771], ["B", 0.5076, 0.3534, 0.7035], ["O", 0.8892, 0.3151, 0.8143], ["O", 0.2641, 0.5091, 0.8732], ["B", 0.8342, 0.9406, 0.8535], ["O", 0.4288, 0.5213, 0.7886], ["O", 0.2135, 0.4868, 0.9437], ["O", 0.2432, 0.0969, 0.9689], ["B", 0.8764, 0.8533, 0.5524], ["O", 0.0636, 0.453, 0.4839], ["O", 0.3956, 0.1611, 0.8676], ["O", 0.6796, 0.2141, 0.4779]]}, "definitions": "The barrier for holes is the channel's valence edge less the insulator's, and that for electrons is the insulator's conduction edge less the channel's. By our own rule, the glass's valence edge passes over one filled level for every 20 anions, which in oxides usually puts it 0.2 to 0.7 eV under the highest, and with nitrogen can put it further. Its conduction edge passes over up to as many empty levels that are spread over fewer than ten atoms.", "run_times": ["r²SCAN and HSE06 on the channel's crystal in our DFT code (8 atoms): 44 s on 16 vCPUs (Intel Xeon).", "melt, quench and vibrations of the glass with PET-MAD, 6 runs (125 atoms): 2,431 to 2,560 s each on 4 vCPUs (AMD EPYC).", "r²SCAN relaxation of the glass in our DFT code, 6 runs (125 atoms): 290 to 943 s each on 16 vCPUs (AMD EPYC).", "levels of the glass in our DFT code, once with HSE06 and twice with dielectric-dependent PBE0, 6 runs (125 atoms): 259 to 428 s each on 16 vCPUs (AMD EPYC, Intel Xeon).", "melt and quench of the insulator on the channel with PET-MAD, 10 runs (254 atoms): 659 to 2,481 s each on 16 vCPUs (AMD EPYC, Intel Xeon).", "r²SCAN relaxation of the stack in our DFT code, 10 runs (254 atoms): 330 to 753 s each on 16 vCPUs (AMD EPYC, Intel Xeon)."]}